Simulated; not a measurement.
{"formula": "Ba2WS5", "space_group": "I4mm", "property": "phonon spectrum", "method": {"name": "harmonic phonons by finite displacements in r²SCAN+rVV10", "program": "The DFT code for the forces and phonopy 4.13 for the interpolation, with our own scripts for the force constants and sums", "known_error": "In our tests of r²SCAN on insulators without moments, the highest optical frequency at Γ, without any longitudinal shift, was typically 1.3% from the measured one (91 crystals) and the entropy at 298 K 1.2% (62), with nine in ten within about 6 and 4%, but one soft polar mode was 30% too low."}, "notes": ["The force constants are from frozen waves at 4 distinct wavevectors, on a superlattice that is at least 13 Å across.", "The LO–TO splitting is from Born charges and ε∞ found by perturbation theory with r²SCAN.", "The optical frequencies at Γ are without the shift of the longitudinal modes.", "The sums over the modes are given whether or not the crystal survives to each temperature, and leave out anharmonicity and thermal expansion.", "An instability between the calculated wavevectors could be missed, as could a weak one to a uniform strain.", "The Debye temperature is that of a Debye spectrum with the same mean frequency, and can lie far from the usual one, which rests on the sound waves.", "The dispersion's lines are in the reciprocal axes of the conventional cell, and run from Γ up to the wave that doubles the primitive cell. A point with * is interpolated, which is least sure for the lowest branches, and can make a real mode imaginary. At ζ = 0 the longitudinal modes have their shift for that direction.", "Wavevectors q are in the reciprocal axes of the conventional cell.", "The values leave out spin–orbit coupling."], "caution": "The crystal's structure or ground state is in some doubt; see the notes after the results.", "structure": {"cell": {"a": 7.129, "c": 8.515}, "sites": [["Ba", "4b", 0, 0.5, 0], ["W", "2a", 0, 0, 0.1951], ["S", "2a", 0, 0, 0.9451], ["S", "8c", 0.227, 0.227, 0.2582]], "relaxed_in": "r²SCAN+rVV10", "starting_structure": "a calculated one from the Alexandria database"}, "values": {"has_imaginary_modes": false, "highest_frequency_cm-1": 541, "optical_frequencies_at_gamma_cm-1": [59, 59, 64, 64, 86, 90, 106, 110, 110, 112, 160, 160, 188, 207, 207, 269, 283, 342, 342, 397, 537], "highest_longitudinal_frequency_at_gamma_cm-1": 541, "frequencies_at_zone_boundary_cm-1": {"q = (1/2, 0, 1/2)": [35, 40, 59, 61, 70, 86, 87, 90, 95, 106, 125, 126, 136, 158, 192, 198, 200, 213, 272, 302, 332, 355, 402, 536], "q = (0, 0, 1)": [41, 41, 65, 65, 67, 86, 86, 96, 117, 127, 127, 131, 132, 174, 174, 190, 190, 211, 282, 283, 344, 344, 405, 535], "q = (1/2, 1/2, 0)": [42, 46, 54, 55, 66, 84, 87, 92, 98, 121, 122, 131, 146, 180, 188, 192, 214, 215, 266, 319, 340, 353, 398, 535]}, "dispersion_cm-1": {"(ζ, 0, 0)": {"ζ = 0": [0, 0, 0, 59, 60, 64, 64, 86, 90, 106, 110, 112, 113, 160, 188, 205, 207, 218, 269, 283, 342, 375, 397, 537], "ζ = 1/4*": [22, 29, 48, 58, 60, 64, 72, 87, 94, 102, 117, 118, 122, 158, 190, 204, 204, 218, 270, 293, 338, 371, 400, 537], "ζ = 1/2*": [36, 49, 60, 62, 63, 80, 83, 88, 104, 106, 121, 127, 138, 158, 195, 198, 202, 211, 274, 304, 333, 362, 403, 536], "ζ = 3/4*": [40, 48, 62, 64, 68, 86, 88, 93, 113, 119, 125, 131, 138, 167, 188, 192, 193, 207, 279, 292, 340, 350, 404, 535], "ζ = 1": [41, 41, 65, 65, 67, 86, 86, 96, 117, 127, 127, 131, 132, 174, 174, 190, 190, 211, 282, 283, 344, 344, 405, 535]}, "(ζ, ζ, 0)": {"ζ = 0": [0, 0, 0, 59, 60, 64, 64, 86, 90, 106, 110, 112, 113, 160, 188, 205, 207, 218, 269, 283, 342, 375, 397, 537], "ζ = 1/8*": [17, 21, 34, 58, 61, 62, 70, 86, 92, 105, 111, 117, 118, 163, 189, 203, 208, 217, 269, 289, 342, 370, 398, 537], "ζ = 1/4*": [31, 38, 53, 59, 64, 64, 81, 86, 94, 109, 115, 124, 130, 170, 190, 197, 210, 216, 267, 302, 342, 362, 400, 536], "ζ = 3/8*": [39, 46, 52, 56, 66, 79, 87, 88, 96, 117, 120, 129, 141, 177, 191, 191, 213, 215, 266, 315, 340, 355, 399, 535], "ζ = 1/2": [42, 46, 54, 55, 66, 84, 87, 92, 98, 121, 122, 131, 146, 180, 188, 192, 214, 215, 266, 319, 340, 353, 398, 535]}, "(0, 0, ζ)": {"ζ = 0": [0, 0, 0, 59, 59, 64, 64, 90, 106, 110, 110, 112, 115, 160, 160, 195, 207, 207, 269, 283, 342, 342, 406, 541], "ζ = 1/4*": [20, 20, 34, 56, 56, 74, 74, 87, 109, 109, 110, 114, 116, 161, 161, 198, 205, 205, 271, 283, 342, 342, 405, 540], "ζ = 1/2*": [35, 35, 58, 58, 66, 79, 86, 86, 111, 111, 116, 119, 121, 166, 166, 199, 199, 204, 275, 282, 342, 342, 404, 538], "ζ = 3/4*": [41, 41, 62, 62, 71, 87, 87, 89, 116, 121, 121, 128, 129, 171, 171, 193, 193, 210, 280, 283, 344, 344, 404, 536], "ζ = 1": [41, 41, 65, 65, 67, 86, 86, 96, 117, 127, 127, 131, 132, 174, 174, 190, 190, 211, 282, 283, 344, 344, 405, 535]}}, "density_of_states": {"bin_width_cm-1": 40, "percent_of_modes": [3, 20, 20, 11, 13, 7, 4, 4, 8, 2, 3, 0, 0, 4]}, "mean_frequency_cm-1": 178, "mean_frequency_by_element_cm-1": {"Ba": 75, "W": 138, "S": 228}, "debye_temperature_of_the_mean_frequency_K": 342, "widest_gap_cm-1": 129, "branch_groups": [{"branches": 13, "range_cm-1": [0, 146], "kinetic_energy_percent": {"Ba": 45, "S": 39, "W": 16}}, {"branches": 5, "range_cm-1": [157, 218], "kinetic_energy_percent": {"S": 88, "W": 10}}, {"branches": 2, "range_cm-1": [265, 319], "kinetic_energy_percent": {"S": 99}}, {"branches": 2, "range_cm-1": [332, 375], "kinetic_energy_percent": {"S": 88, "W": 11}}, {"branches": 1, "range_cm-1": [396, 406], "kinetic_energy_percent": {"S": 95}}, {"branches": 1, "range_cm-1": [535, 541], "kinetic_energy_percent": {"S": 86, "W": 14}}], "zero_point_energy_meV_per_atom": 33.2, "vibrational_free_energy_meV_per_atom": {"50 K": 32, "100 K": 27, "200 K": 5, "298 K": -27, "600 K": -169, "1000 K": -415}, "vibrational_entropy_J_per_K_mol_atoms": {"50 K": 5.6, "100 K": 14.2, "200 K": 27.1, "298 K": 36.0, "600 K": 52.6, "1000 K": 65.2}, "isochoric_heat_capacity_J_per_K_mol_atoms": {"50 K": 9.1, "100 K": 15.7, "200 K": 21.1, "298 K": 22.9, "600 K": 24.4, "1000 K": 24.7}, "isochoric_specific_heat_at_298_K_J_per_g_K": 0.297, "mean_on_site_force_constant_N_per_m": {"Ba": 53, "W": 379, "S": 126}, "rms_displacement_along_one_axis_at_298_K_Å": {"Ba": 0.12, "W": 0.1, "S": 0.117}, "rms_displacement_along_one_axis_at_0_K_Å": {"Ba": 0.043, "W": 0.035, "S": 0.057}, "rms_displacement_by_axis_at_298_K_Å": {"Ba": {"c": 0.108, "perpendicular to c": 0.125}, "W": {"c": 0.087, "perpendicular to c": 0.105}, "S": {"c": 0.127, "perpendicular to c": 0.112}}}, "ground_state": {"method": "r²SCAN+rVV10", "program": "dft", "energy_above_hull_meV_per_atom": 57, "magnetic_order": "none"}, "notes_on_the_results": {"notes": ["The zone's boundary is listed only where a wave doubles the cell. The softest mode there has 51% of its kinetic energy on Ba, 33% on W and 16% on S, and moves the atoms mostly perpendicular to c. Ba moves furthest.", "The remaining notes are on the crystal's structure and ground state.", "At its size, the gap in r²SCAN+rVV10 is typically 20 to 40% too narrow, by our tests, and can be under half the real one."]}, "run_times": {"this_property": ["r²SCAN+rVV10 single point (8 atoms, 256 k-points): 22 s on 4 vCPUs (Intel Xeon).", "r²SCAN+rVV10 single point, 37 runs: from 10 s (8 atoms, 256 k-points) to 27 s (16 atoms, 128 k-points) on 16 vCPUs, summing to 10 min.", "r²SCAN DFPT permittivity and Born charges with their ground state (8 atoms, 5×5×5 k-mesh, further k-points of its own for the field's response): 16 s on 16 vCPUs (AMD EPYC).", "phonopy, phonon spectrum and thermal properties from given force constants (8 atoms): 2 s on 4 vCPUs (Intel Xeon).", "phonopy, phonon density of states from given force constants (8 atoms): 2 s on 4 vCPUs (Intel Xeon).", "phonopy, phonon dispersion from given force constants (8 atoms): 2 s on 4 vCPUs (Intel Xeon).", "Together these used 2.9 vCPU-hours."]}}